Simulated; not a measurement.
{"formula": "V12RuGa3", "space_group": "Pmmm", "property": "Bader charges", "method": {"name": "r²SCAN, with Bader's analysis of the density", "program": "our DFT code", "known_error": "In our tests on over 100 crystals, our DFT code's and VASP's mean charges of an element differed by 0.01 e in the median, and by about 0.3 e at most, in perchlorates, where our DFT code's match a calculation with all the electrons."}, "notes": ["Sites are numbered by element in the order of the structure's list, and are given only where an element's atoms differ by 0.05 e or more.", "A Bader charge is not an oxidation state: in a salt it's usually smaller, and in an alloy it also counts how the atoms share the space.", "Our own script averages the atoms' charges, and gives any maximum of the density on a bond between two like atoms of a non-metal or metalloid to those atoms.", "Electrons between the atoms, as in an electride, count as an atom's unless the density has a maximum there."], "caution": "The crystal's structure or ground state is in some doubt; see the notes after the results.", "structure": {"cell": {"a": 4.736, "b": 4.762, "c": 9.508}, "sites": [["V", "2i", 0.2534, 0, 0], ["V", "2j", 0.2499, 0, 0.5], ["V", "2r", 0, 0.5, 0.119], ["V", "2r", 0, 0.5, 0.3696], ["V", "4v", 0.5, 0.2553, 0.2474], ["Ru", "1f", 0.5, 0.5, 0], ["Ga", "1h", 0.5, 0.5, 0.5], ["Ga", "2q", 0, 0, 0.2501]], "relaxed_in": "r²SCAN", "starting_structure": "a calculated one from the Alexandria database"}, "values": {"mean_charges_e": {"V": 0.46, "Ru": -1.99, "Ga": -1.17}, "charges_of_unlike_sites_e": {"V1": 0.51, "V2": 0.41, "V3": 0.52, "V4": 0.39, "V5": 0.46}, "mean_basin_volumes_Å3": {"V": 11.9, "Ru": 20.4, "Ga": 17.1}}, "ground_state": {"method": "r²SCAN", "program": "our DFT code", "energy_above_hull_meV_per_atom": 32, "magnetic_order": "antiferromagnetic"}, "notes_on_the_results": {"notes": ["The remaining notes are on the crystal's structure and ground state.", "DFT often gives a metal weak moments that the real one lacks, so this one's may not be real."]}, "run_times": {"this_property": ["Our DFT code, r²SCAN single point with Bader charges (16 atoms, 448 k-points, spin-polarised): 3.4 min on 16 vCPUs (AMD EPYC)."]}}